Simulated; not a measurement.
{"formula": "K2PO4", "space_group": "P2_1/c", "property": "effective masses", "method": {"name": "r²SCAN without spin–orbit coupling or phonons, as the bare bands' conductivity masses, averaged over each edge's carriers at 300 K", "program": "The DFT code and BoltzTraP2 26.3.1"}, "notes": ["A carrier's mass is the harmonic mean over directions.", "The distance to the next band is the least at one k-point, among the states within 0.1 eV of the edge.", "A density-of-states mass gives the effective density of states at 300 K, and can lie under the conductivity mass where a band isn't parabolic.", "Coordinates of k are in the reciprocal axes of the conventional cell.", "The remaining notes are on the crystal's structure and ground state.", "The gap in r²SCAN is typically 20 to 30% too narrow, by our tests."], "caution": "Some of these results are doubtful; see the notes after them.", "values": {"electron_mass_mₑ": 26, "electron_masses_by_direction_mₑ": {"at 11° from a": 16, "at 11° from the normal to the ab plane": 34, "along b": 40}, "electron_density_of_states_mass_mₑ": 15, "effective_density_of_conduction_states_at_300_K_per_cm3": 1.5e+21, "conduction_bottom_at": "zone-boundary point k = (0.5, 0, 0)", "distance_to_the_next_conduction_band_eV": 0.0, "hole_mass_mₑ": 8.4, "hole_masses_by_direction_mₑ": {"at 16° from a": 6.1, "along b": 6.2, "at 16° from the normal to the ab plane": 32}, "hole_density_of_states_mass_mₑ": 11, "effective_density_of_valence_states_at_300_K_per_cm3": 9.6e+20, "valence_top_at": "near k = (0.1, 0, −0.4)", "distance_to_the_next_valence_band_eV": 0.0}, "structure": {"cell": {"a": 5.886, "b": 10.195, "c": 7.349, "beta": 99.56}, "sites": [["K", "4e", 0.2379, 0.23, 0.4734], ["K", "4e", 0.2519, 0.5841, 0.3285], ["P", "4e", 0.277, 0.5756, 0.7796], ["O", "4e", 0.0688, 0.651, 0.8177], ["O", "4e", 0.2248, 0.0536, 0.1793], ["O", "4e", 0.3913, 0.5378, 0.9995], ["O", "4e", 0.4568, 0.6557, 0.7042]], "relaxed_in": "r²SCAN", "starting_structure": "a calculated one from the Materials Project"}, "ground_state": {"method": "r²SCAN", "program": "dft", "energy_above_hull_meV_per_atom": 36, "magnetic_order": "none"}, "notes_on_the_results": {"on_the_method": {"known_error": "We have no test on bands as narrow as its electrons' and holes', whose masses depend strongly on the functional, and whose real carriers often hop as small polarons."}}, "run_times": {"this_property": ["r²SCAN single point with band energies, 5 runs (28 atoms, 24 k-points): from 17 s (bands at 44 k-points) to 80 s (bands at 261 k-points) on 16 vCPUs, summing to 3.2 min.", "r²SCAN single point with band energies (28 atoms, 24 k-points, bands at 2 k-points): 17 s on 4 vCPUs (AMD EPYC).", "BoltzTraP2, band interpolation and Boltzmann transport (28 atoms, 8 bands, 481 irreducible k-points): 4 s on 4 vCPUs (AMD EPYC).", "Together these used 53 vCPU-minutes."]}}